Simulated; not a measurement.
{"formula": "ZrSe2S", "space_group": "P2_1/m", "property": "relaxed structure and formation energy", "method": {"name": "r²SCAN+rVV10", "program": "dft", "known_error": "On layered crystals in our tests, it missed measured formation enthalpies by 0.08 eV per atom and volumes by 1.9% on average. Its competing phases and elements may have used one too. Put on one zero, their energies agreed within 0.13 meV per atom in nine of ten, but about one magnetic run in fifty ended in another state."}, "notes": ["A learned potential took the relaxation's first steps, and DFT finished it. No distortion of lower symmetry was looked for, except any that an order of spins or orbitals brings, so the crystal may be unstable against one.", "The hull is built from a list of measured and predicted phases of these elements, in the same method. Most of those were relaxed by a learned potential and then loosely by DFT, which in a few left the potential's cell as it was.", "In our tests the cohesive energies of 22 transition metals missed by 0.4 eV per atom on average, and a compound carries its elements' errors in proportion.", "A label such as Se1 counts that element's sites, in the structure's order.", "The formation energy is relative to ω-Zr (lower in r²SCAN+rVV10 than its usual form), trigonal Se and orthorhombic S₈."], "caution": "Some of these results are doubtful; see the notes after them.", "values": {"formation_energy_eV_per_atom": -1.29, "energy_above_hull_meV_per_atom": 40, "cohesive_energy_eV_per_atom": 4.91, "band_gap_eV": 0.79, "gap_is_direct": false, "least_direct_gap_eV": 0.99, "density_g_per_cm3": 5.08, "volume_Å3_per_atom": 23.0, "magnetic_order": "none", "dimensions_of_bonding": 2, "is_polar": false, "nearest_neighbours_Å": {"Se–S": 2.22, "Zr–S": 2.61, "Zr–Se": 2.74}, "neighbours": {"Zr": "2 S at 2.61 Å and 6 Se (2 at 2.74, 2 at 2.76 and 2 at 2.85 Å)", "Se1": "1 S at 2.22 Å and 2 Zr at 2.76 Å", "Se2": "4 Zr (2 at 2.74 and 2 at 2.85 Å)", "S": "1 Se at 2.22 Å and 2 Zr at 2.61 Å"}, "shortest_distances_of_other_pairs_Å": {"Zr–Zr": 3.73}, "lowest_mixture_of_other_formulas": [{"formula": "ZrSe3", "space_group": "P2_1/m", "share_of_atoms": 0.5, "formation_energy_eV_per_atom": -1.243, "structure_is_from": "the Materials Project"}, {"formula": "ZrSeS2", "space_group": "P2_1/m", "share_of_atoms": 0.5, "formation_energy_eV_per_atom": -1.389, "structure_is_from": "our own calculations"}], "energy_above_that_mixture_meV_per_atom": 26}, "structure": {"cell": {"a": 5.348, "b": 3.731, "c": 9.308, "beta": 97.83}, "sites": [["Zr", "2e", 0.2093, 0.25, 0.3384], ["Se", "2e", 0.6317, 0.25, 0.8476], ["Se", "2e", 0.7345, 0.25, 0.4441], ["S", "2e", 0.0372, 0.25, 0.8178]], "relaxed_in": "r²SCAN+rVV10", "before_relaxation": {"source": "a calculated one from the Open Quantum Materials Database", "space_group": "P2_1/m", "cell": {"a": 5.406, "b": 3.75, "c": 9.71, "beta": 96.94}, "sites": [["Zr", "2e", 0.2133, 0.25, 0.3444], ["Se", "2e", 0.6227, 0.25, 0.8355], ["Se", "2e", 0.7355, 0.25, 0.4454], ["S", "2e", 0.0282, 0.25, 0.8058]]}}, "notes_on_the_results": {"notes": ["The strongest bonds, judged by their lengths, form layers, and the shortest contact between those is Se–Se at 3.82 Å.", "The crystal lies 40 meV per atom above another structure of this formula, one from OQMD in space group P2_1/m too but with its atoms arranged differently. That structure has a formation energy of −1.330 eV per atom and 22.8 Å³ per atom, and is listed with 8 atoms in its primitive cell. On its own mesh of k-points, that structure's gap is 1.0 eV in r²SCAN+rVV10.", "No moments survive from a start with parallel spins.", "The band gap is indirect, from Γ to the zone-boundary point k = (0.5, 0, 0). The least direct gap lies at a point near k = (0.03, 0, −0.22). Here k is in the reciprocal axes of the conventional cell.", "At its size, the gap in r²SCAN+rVV10 is typically 20 to 40% too narrow, by our tests, and can be under half the real one."]}, "run_times": {"relaxation_and_ground_state": ["The learned potential PET-MAD, first guess at the structure, which DFT may not use (8 atoms): 12 s on 4 vCPUs (Intel Xeon).", "r²SCAN+rVV10 single point, 2 runs (8 atoms): 15 s (48 k-points, spin-polarised) and 17 s (256 k-points) on 4 vCPUs (AMD EPYC).", "r²SCAN+rVV10 relaxation (8 atoms, 48 k-points, 9 steps): 21 s on 4 vCPUs (AMD EPYC).", "r²SCAN+rVV10 relaxation, 2 runs (8 atoms): 10 s (120 k-points, 4 steps) and 10 s (210 k-points, 2 steps) on 16 vCPUs (AMD EPYC).", "r²SCAN+rVV10 single point with band energies (8 atoms, 126 k-points, bands at 191 k-points): 11 s on 16 vCPUs (AMD EPYC).", "r²SCAN+rVV10 single point with band energies (8 atoms, 126 k-points, bands at 22 k-points): 12 s on 4 vCPUs (AMD EPYC).", "Together these used 13 vCPU-minutes."]}}